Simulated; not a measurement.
{"formula": "InGaN2", "space_group": "Pmc2_1", "property": "point defect", "of": {"defect": "interstitial H"}, "method": {"name": "r²SCAN supercell at one k-point, searched from several starting structures in PBEsol, corrected for its size, and set against HSE06's band edges", "program": "VASP 6.6.1, with our DFT code for the band edges and the permittivity, and pydefect 0.10.1 for the correction", "known_error": "Hydrogen's levels were 0.07 eV from measured ones on average in eight semiconductors; formation energies were 0.5 eV off for Schottky and Frenkel pairs, nearly all in halides, and a like calculation of neutral oxygen vacancies was 0.8 eV off."}, "notes": ["Charges from +1 to −1 were calculated, in a supercell of 64 atoms whose images lie 10.4 Å apart. There, at one mean-value k-point, away from Γ, VASP relaxed twelve defect structures with PBEsol, and then, with r²SCAN, the best at each charge that the defect held. A relaxation stops, often at its first step in the second functional, once it is predicted to gain under 4 meV more in the first or 8 meV in the second, and that gain is counted. One that runs out of steps may have up to 50 meV left. The size correction (after Kumagai and Oba) uses a static permittivity of 11.2 to 12.4 by axis.", "Only its likeliest places were calculated, so a lower one may have been missed. Only the nearest neighbours are listed, so longer bonds may be left out."], "caution": "Some of these results are doubtful; see the notes after them.", "values": {"host_band_gap_eV": 1.59, "stable_charges": [1, 0], "transition_levels": [{"charges": "+1/0", "above_valence_band_eV": 1.57, "below_conduction_band_eV": 0.01, "kind": "shallow donor"}], "formation_energy_with_fermi_level_at_valence_band_top_eV": {"+1": -0.1, "0": 1.48}, "formation_energy_with_fermi_level_in_mid_gap_eV": 0.69, "growth_for_these_energies": {"favours_the_defect": "most", "chemical_potentials_from_elements_at_0_K_eV": {"H": -0.71}, "in_equilibrium_with": ["H₂ gas at 1000 K and 1 bar"]}}, "structure": {"cell": {"a": 3.344, "b": 5.855, "c": 5.452}, "sites": [["In", "2a", 0, 0.1736, 0], ["Ga", "2b", 0.5, 0.3394, 0.499], ["N", "2a", 0, 0.1838, 0.6014], ["N", "2b", 0.5, 0.3573, 0.1423]], "relaxed_in": "r²SCAN", "starting_structure": "an ordered model of a disordered alloy, made by putting other elements into a structure from the Materials Project or the Crystallography Open Database and relaxing it with the learned potential PET-OMat"}, "ground_state": {"method": "r²SCAN", "program": "our DFT code", "energy_above_hull_meV_per_atom": 33, "magnetic_order": "none"}, "notes_on_the_results": {"notes": ["Aligned by the mean electrostatic potential, HSE06's valence-band top lies 0.52 eV below r²SCAN's, and its conduction-band bottom 0.21 eV above r²SCAN's, whose gap is 0.86 eV with the supercell's settings. Unless it is said below, a deep level stays put while those edges move, so its depth changes by that edge's shift.", "The level (+1/0) is shallow: no deeper state of its electron was found by a search that began in PBEsol, and a hydrogen-like model with a calculated band mass of 0.12 free-electron masses binds it by roughly 0.012 eV.", "At a charge of +1, it has 1 N at 1.04 Å.", "With the Fermi level at the valence-band top, the formation energy is 4.39 eV at a charge of −1. By these runs that charge is never stable, and in a larger cell the defect may not keep it.", "H₂ is taken as no richer than at 1000 K and 1 bar, and all else is at 0 K. With the Fermi level less than 0.10 eV above the valence-band top its energy is below zero, so it would form until it had pushed the Fermi level back.", "The remaining notes are on the crystal's structure and ground state.", "At its size, the gap in r²SCAN is typically 20 to 40% too narrow, by our tests, and can be under half the real one."]}, "run_times": {"this_property": ["Our DFT code, r²SCAN single point (8 atoms, 90 k-points): 5 s on 4 vCPUs (AMD EPYC).", "Our DFT code, HSE06 single point (8 atoms, 160 k-points): 19 s on 16 vCPUs (AMD EPYC).", "Our DFT code, r²SCAN single point with band energies (8 atoms, 250 k-points, bands at 4 k-points): 8 s on 4 vCPUs (AMD EPYC).", "Our DFT code, r²SCAN DFPT Γ-point phonons, permittivity and Born charges with their ground state (8 atoms, 224 k-points, further k-points of its own for the field's response): 33 s on 16 vCPUs (AMD EPYC).", "pydefect, finite-size charge corrections, 12 runs: 2 to 3 s each on 4 vCPUs (AMD EPYC), summing to 33 s.", "Its runs, timed or not, include those on the perfect crystal, and any on an element, but not those behind its hull of competing phases."]}}